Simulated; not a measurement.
{"formula": "CaSnO3", "space_group": "R-3", "property": "elastic stiffness", "method": {"name": "r²SCAN, from the stresses under strains of about 1% with the atoms relaxed, at 0 K", "program": "dft", "known_error": "In our tests of r²SCAN on semiconductors and insulators without moments, the bulk modulus was typically 6% from the measured one (167 crystals), and the shear modulus 4%, mostly too high (57)."}, "notes": ["The constants are the independent ones, in Voigt's notation, with x along a and y in the plane of a and b.", "The first three moduli are a polycrystal's, as Hill's means of Reuss's and Voigt's bounds, and they give the sound speeds and the Debye temperature. The hydrostatic bulk modulus is a single crystal's, in the limit of zero pressure. The minimum conductivity is Cahill's estimate of what vibrations alone would carry in the same solid fully disordered, at high temperature, and isn't the crystal's.", "An elastically stable crystal can still have unstable vibrations.", "The values leave out spin–orbit coupling.", "The remaining notes are on the crystal's structure and ground state.", "A real form can lie above another if it is made at high pressure or temperature. DFT can also misrank two forms, as r²SCAN puts rutile above anatase, and hcp Co above bcc.", "The gap in r²SCAN is typically 20 to 30% too narrow, by our tests."], "structure": {"cell": {"a": 5.502, "c": 15.302}, "sites": [["Ca", "6c", 0, 0, 0.1376], ["Sn", "6c", 0, 0, 0.3456], ["O", "18f", 0.0196, 0.3885, 0.924]], "relaxed_in": "r²SCAN", "starting_structure": "a measured one from the Crystallography Open Database"}, "values": {"bulk_modulus_GPa": 138, "shear_modulus_GPa": 61.5, "young_modulus_GPa": 161, "poisson_ratio": 0.31, "elastically_stable": true, "elastic_constants_GPa": {"C11": 254, "C12": 128, "C13": 81.3, "C33": 184, "C44": 60.4, "C14": 6.3, "C15": 14.5}, "density_g_per_cm3": 5.14, "hydrostatic_bulk_modulus_GPa": 134, "bulk_modulus_bounds_GPa": [134, 141], "shear_modulus_bounds_GPa": [59.4, 63.6], "universal_anisotropy_index": 0.41, "bulk_over_shear_modulus": 2.24, "young_moduli_along_x_y_z_GPa": [171, 171, 149], "linear_compressibilities_along_x_y_z_per_TPa": [1.8, 1.8, 3.85], "longitudinal_sound_speed_km_per_s": 6.54, "transverse_sound_speed_km_per_s": 3.46, "mean_sound_speed_km_per_s": 3.87, "debye_temperature_K": 485, "minimum_lattice_thermal_conductivity_W_per_m_K": 1.3}, "measured": ["Measured on CaSnO3 (GdFeO3-type perovskite, Pnma): bulk modulus 163 GPa (isothermal, from high-pressure compression).", "Measured on CaSnO3 (Pnma): bulk modulus 166 GPa (powder, ultrasonic interferometry).", "Measured on CaSnO3 (Pnma): bulk modulus 162.6 GPa (single crystal, single-crystal X-ray diffraction under pressure).", "Measured on CaSnO3 (perovskite type, Pnma): density 5.572 g/cm³ (X-ray cell volume).", "Measured on CaSnO3 (orthorhombic, Pnma): longitudinal speed of sound 6.97 km/s (polycrystal).", "Measured on CaSnO3 (Pnma): shear modulus 88 GPa (powder, ultrasonic interferometry).", "Measured on CaSnO3 (Pnma): shear modulus 89.3 GPa (powder, ultrasonic interferometry).", "Measured on CaSnO3 (orthorhombic, Pnma): transverse speed of sound 4.02 km/s (polycrystal).", "Measured on CaSnO3 (perovskite structure, Pnma): transverse speed of sound 3.87 km/s (polycrystal)."], "ground_state": {"method": "r²SCAN", "program": "dft", "energy_above_hull_meV_per_atom": 13, "magnetic_order": "none"}, "notes_on_the_results": {"notes": ["The remaining notes are on the crystal's structure and ground state.", "The crystal lies 13 meV per atom above another structure of this formula, a measured one (COD 9015404) in space group Pnma."]}, "run_times": {"this_property": ["r²SCAN relaxation in a fixed cell for the elastic constants, 5 runs (10 atoms, 162 k-points): from 6 s (4 steps) to 46 s (6 steps) on 16 vCPUs (AMD EPYC), summing to 2.1 min."]}}